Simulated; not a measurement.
{"material": "monolayer WSSe (S side down) on Ti₃C₂Cl₂", "family": "contacts to monolayer semiconductors", "design": {"channel": "S-down-WSSe", "contact": "Ti3C2Cl2", "face": null}, "system": "monolayer WSSe (S side down) on Ti₃C₂Cl₂", "channel": "WSSe (S side down)", "contact": "Ti₃C₂Cl₂", "contact_structure": "chlorine-ended MXene", "contact_face": "(0001)", "method": "One unstrained sheet on a slab of the contact, relaxed in r²SCAN+rVV10 by our DFT code, with 0.1 eV of Gaussian smearing, from a structure that the learned potential PET-MAD had chosen and relaxed. The free sheet's HSE06 band edges, with spin–orbit shifts from r²SCAN in VASP, are placed by the electrostatic potential at the sheet's innermost atoms. The values are the cells' weighted mean.", "check_against_measurements": {"summary": "Against published spectra of 18 monolayers on clean conductors (such as those of Bruix et al.), hole barriers were 0.20 eV off (root mean square, and 0.64 at worst), and the change from one channel to another 0.13 eV off, while three monolayer transistors' electron barriers (Xing et al. and Liu et al.) were 0.16 to 0.63 eV under the calculated ones. The change from one contact to another is much less sure: in those spectra it was 0.23 eV off, no better than predicting no change (0.20), and in devices, mostly of thicker flakes that were calculated as one sheet, it was 0.34 eV off against 0.42, a gain that rests on one laboratory's series, with only 5 of 14 large calculated changes measured at half their size or more. One more measured contact gave no result, as its relaxation didn't settle. A later comparison, with one spectrum each of MoSSe, WSSe, PtTe₂, phosphorene, arsenene and PbI₂ (such as that of Sakano et al.), was worse: their hole barriers were 0.38 eV off (0.73 for phosphorene), and a change of channel 0.41 eV, against 0.73 for predicting none. Beyond those, only the dichalcogenides of Mo and W, PtSe₂, InSe and GaSe were compared. The other properties, the metallic compounds and most of the other contacts weren't.", "properties": {"electron barrier": {"bar": "missed, with an error of 0.23 eV in a change of contact in spectra, against 0.20 for predicting no change, though it met the bar in devices and, over all the spectra, for a change of channel", "least_change_taken_as_resolved": "0.45 eV"}, "hole barrier": {"bar": "missed, with an error of 0.23 eV in a change of contact in spectra, against 0.20 for predicting no change, though it met the bar in devices and, over all the spectra, for a change of channel", "least_change_taken_as_resolved": "0.45 eV"}}, "failed": {"a barrier's change between two contacts, against spectra": "an error in a change of 0.23 eV, against a bar of 0.40 and 0.20 for predicting no change, though it beat that against devices"}}, "limits": "This is an ideal, clean and static contact to an undoped sheet, unlike a metal that is evaporated straight onto one. The free sheet's edges are moved rigidly, which leaves out the contact's screening of the gap and the mixing of their states. Barriers read from transistors can be far lower. Only pure Fe, Co and Ni have spin, and no charge density wave is looked for, though a contact's free top layer can relax into one. The sheet can shift one thin slab's work function by up to about 0.3 eV.", "notes": ["its edges are moved with the potential at its middle, so once carriers enter a band that lies on one side, the barriers can be off by about 0.3 eV"], "definitions": "The electron barrier is the sheet's conduction edge less the Fermi level, and the hole barrier the Fermi level less its valence edge. The spacing is between the two facing planes of atoms. The work of separation parts the two without letting either relax.", "free_sheet": {"structure": "Janus 2H", "lattice_A": [3.233, 3.233], "ionisation_energy_eV": 5.964, "electron_affinity_eV": 4.034}, "values": {"electron_barrier_eV": 0.622, "hole_barrier_eV": 1.308, "work_function_of_slab_underside_eV": 4.535, "vacuum_level_change_on_adding_sheet_eV": -0.586, "rigid_work_of_separation_J_per_m2": 0.29, "spacing_between_outer_planes_A": 3.256}, "cells": [{"contact_thickness": "1 layer", "contact_strains": [0.0189, 0.0189], "area_A2": 9.05, "weight": 0.528, "values": {"electron_barrier_eV": 0.762, "hole_barrier_eV": 1.168, "work_function_of_slab_underside_eV": 4.664, "vacuum_level_change_on_adding_sheet_eV": -0.575, "rigid_work_of_separation_J_per_m2": 0.3, "spacing_between_outer_planes_A": 3.164}, "largest_force_eV_per_A": 0.002, "structure_from_learned_potential": {"cell_A": [[3.233, 0.0, 0.0], [-1.616, 2.8, 0.0], [0.0, 0.0, 28.389]], "symbols": ["W", "S", "Se", "Cl", "Ti", "C", "Ti", "C", "Ti", "Cl"], "positions_A": [[0.002, 1.862, 19.693], [0.004, 3.728, 18.164], [0.002, 3.729, 21.389], [-0.002, -0.001, 14.934], [-0.0, 1.867, 13.251], [1.615, 0.932, 12.231], [-0.001, 0.001, 10.969], [0.0, 1.867, 9.704], [1.616, 0.933, 8.682], [0.0, 0.0, 7.0]]}, "structure_after_dft": {"cell_A": [[3.233, 0.0, 0.0], [-1.616, 2.8, 0.0], [0.0, 0.0, 28.389]], "symbols": ["W", "S", "Se", "Cl", "Ti", "C", "Ti", "C", "Ti", "Cl"], "positions_A": [[0.004, 1.864, 19.632], [0.004, 3.731, 18.103], [0.004, 3.731, 21.33], [0.0, 0.0, 14.939], [0.0, 1.867, 13.258], [1.617, 0.933, 12.253], [0.0, 0.0, 10.993], [0.0, 1.867, 9.732], [1.616, 0.933, 8.728], [0.0, 0.0, 7.045]]}}, {"contact_thickness": "1 layer", "contact_strains": [-0.0211, -0.0211], "area_A2": 108.62, "weight": 0.473, "values": {"electron_barrier_eV": 0.465, "hole_barrier_eV": 1.465, "work_function_of_slab_underside_eV": 4.391, "vacuum_level_change_on_adding_sheet_eV": -0.599, "rigid_work_of_separation_J_per_m2": 0.278, "spacing_between_outer_planes_A": 3.357}, "largest_force_eV_per_A": 0.003, "structure_from_learned_potential": {"cell_A": [[0.0, 11.199, 0.0], [-9.699, -5.6, 0.0], [0.0, 0.0, 28.765]], "symbols": ["W", "S", "Se", "W", "S", "Se", "W", "S", "Se", "W", "S", "Se", "W", "S", "Se", "W", "S", "Se", "W", "S", "Se", "W", "S", "Se", "W", "S", "Se", "W", "S", "Se", "W", "S", "Se", "W", "S", "Se", "Cl", "Cl", "Cl", "Cl", "Cl", "Cl", "Cl", "Cl", "Cl", "Cl", "Cl", "Cl", "Cl", "Ti", "Ti", "Ti", "Ti", "Ti", "Ti", "Ti", "Ti", "Ti", "Ti", "Ti", "Ti", "Ti", "C", "C", "C", "C", "C", "C", "C", "C", "C", "C", "C", "C", "C", "Ti", "Ti", "Ti", "Ti", "Ti", "Ti", "Ti", "Ti", "Ti", "Ti", "Ti", "Ti", "Ti", "C", "C", "C", "C", "C", "C", "C", "C", "C", "C", "C", "C", "C", "Ti", "Ti", "Ti", "Ti", "Ti", "Ti", "Ti", "Ti", "Ti", "Ti", "Ti", "Ti", "Ti", "Cl", "Cl", "Cl", "Cl", "Cl", "Cl", "Cl", "Cl", "Cl", "Cl", "Cl", "Cl", "Cl"], "positions_A": [[-13.338, 3.833, 20.065], [-13.336, 5.697, 18.536], [-13.339, 5.701, 21.762], [-10.104, 3.836, 20.07], [-10.107, 5.702, 18.543], [-10.105, 5.704, 21.765], [-11.724, 6.635, 20.068], [-11.722, 8.5, 18.536], [-11.72, 8.503, 21.763], [-13.338, 9.436, 20.066], [-13.333, 11.3, 18.535], [-13.337, 11.302, 21.763], [-8.489, 6.638, 20.066], [-8.49, 8.503, 18.533], [-8.487, 8.505, 21.76], [-10.105, 9.435, 20.064], [-10.099, 11.302, 18.535], [-10.101, 11.302, 21.762], [-11.719, 12.233, 20.067], [-11.715, 14.096, 18.541], [-11.721, 14.101, 21.765], [-5.254, 6.636, 20.064], [-5.252, 8.498, 18.532], [-5.256, 8.503, 21.76], [-6.872, 9.436, 20.061], [-6.867, 11.303, 18.532], [-6.869, 11.301, 21.76], [-8.486, 12.236, 20.065], [-8.482, 14.106, 18.541], [-8.485, 14.102, 21.764], [-5.255, 12.236, 20.063], [-5.252, 14.105, 18.534], [-5.254, 14.102, 21.763], [-6.87, 15.038, 20.067], [-6.871, 16.905, 18.537], [-6.871, 16.905, 21.763], [0.006, -0.003, 15.132], [-0.742, 3.014, 15.145], [-2.978, 0.866, 15.142], [-5.222, -1.288, 15.146], [-7.456, -3.45, 15.146], [-1.498, 6.034, 15.143], [-3.73, 3.876, 15.146], [-5.971, 1.721, 15.146], [-8.211, -0.433, 15.148], [-2.24, 9.053, 15.134], [-4.478, 6.893, 15.147], [-6.715, 4.73, 15.142], [-8.96, 2.581, 15.134], [-8.454, 4.307, 13.421], [-9.199, -3.874, 13.424], [-1.741, -0.428, 13.421], [-3.981, 8.617, 13.425], [-6.217, 6.462, 13.427], [-0.249, 4.74, 13.427], [-2.486, 2.587, 13.426], [-4.725, 0.433, 13.427], [-6.963, -1.722, 13.428], [-0.997, 7.755, 13.422], [-3.234, 5.602, 13.427], [-5.471, 3.446, 13.427], [-7.71, 1.292, 13.426], [-0.498, 9.476, 12.358], [-1.242, 1.294, 12.36], [-3.483, -0.861, 12.361], [-5.721, -3.016, 12.363], [-7.957, 6.03, 12.361], [-1.99, 4.308, 12.363], [-4.227, 2.153, 12.363], [-6.466, -0.001, 12.363], [-8.704, -2.153, 12.362], [-2.738, 7.322, 12.361], [-4.974, 5.168, 12.363], [-7.211, 3.012, 12.361], [-9.451, 0.86, 12.361], [0.001, 0.002, 11.073], [-0.746, 3.018, 11.074], [-2.984, 0.864, 11.073], [-5.223, -1.291, 11.074], [-7.46, -3.444, 11.074], [-1.493, 6.032, 11.074], [-3.73, 3.878, 11.074], [-5.968, 1.724, 11.074], [-8.207, -0.43, 11.074], [-2.239, 9.047, 11.073], [-4.477, 6.893, 11.074], [-6.714, 4.739, 11.073], [-8.953, 2.585, 11.073], [-8.456, 4.308, 9.784], [-9.202, -3.877, 9.784], [-1.741, -0.431, 9.784], [-3.979, 8.615, 9.784], [-6.217, 6.461, 9.784], [-0.249, 4.738, 9.784], [-2.487, 2.584, 9.784], [-4.725, 0.431, 9.784], [-6.963, -1.723, 9.784], [-0.995, 7.753, 9.784], [-3.233, 5.6, 9.784], [-5.471, 3.446, 9.784], [-7.709, 1.292, 9.784], [-0.497, 9.476, 8.719], [-1.244, 1.292, 8.719], [-3.482, -0.862, 8.719], [-5.72, -3.015, 8.719], [-7.958, 6.03, 8.719], [-1.99, 4.308, 8.719], [-4.228, 2.154, 8.719], [-6.466, 0.0, 8.719], [-8.704, -2.154, 8.719], [-2.736, 7.323, 8.719], [-4.974, 5.169, 8.719], [-7.212, 3.015, 8.719], [-9.45, 0.862, 8.719], [0.0, 0.0, 7.0], [-0.746, 3.015, 7.0], [-2.984, 0.862, 7.0], [-5.222, -1.292, 7.0], [-7.461, -3.446, 7.0], [-1.492, 6.03, 7.0], [-3.73, 3.877, 7.0], [-5.969, 1.723, 7.0], [-8.207, -0.431, 7.0], [-2.238, 9.046, 7.0], [-4.476, 6.892, 7.0], [-6.715, 4.738, 7.0], [-8.953, 2.584, 7.0]]}, "structure_after_dft": {"cell_A": [[0.0, 11.199, 0.0], [-9.699, -5.6, 0.0], [0.0, 0.0, 28.765]], "symbols": ["W", "S", "Se", "W", "S", "Se", "W", "S", "Se", "W", "S", "Se", "W", "S", "Se", "W", "S", "Se", "W", "S", "Se", "W", "S", "Se", "W", "S", "Se", "W", "S", "Se", "W", "S", "Se", "W", "S", "Se", "Cl", "Cl", "Cl", "Cl", "Cl", "Cl", "Cl", "Cl", "Cl", "Cl", "Cl", "Cl", "Cl", "Ti", "Ti", "Ti", "Ti", "Ti", "Ti", "Ti", "Ti", "Ti", "Ti", "Ti", "Ti", "Ti", "C", "C", "C", "C", "C", "C", "C", "C", "C", "C", "C", "C", "C", "Ti", "Ti", "Ti", "Ti", "Ti", "Ti", "Ti", "Ti", "Ti", "Ti", "Ti", "Ti", "Ti", "C", "C", "C", "C", "C", "C", "C", "C", "C", "C", "C", "C", "C", "Ti", "Ti", "Ti", "Ti", "Ti", "Ti", "Ti", "Ti", "Ti", "Ti", "Ti", "Ti", "Ti", "Cl", "Cl", "Cl", "Cl", "Cl", "Cl", "Cl", "Cl", "Cl", "Cl", "Cl", "Cl", "Cl"], "positions_A": [[-13.335, 3.835, 20.013], [-13.336, 5.7, 18.483], [-13.338, 5.702, 21.711], [-10.101, 3.837, 20.019], [-10.107, 5.703, 18.491], [-10.103, 5.706, 21.714], [-11.722, 6.637, 20.015], [-11.723, 8.502, 18.481], [-11.719, 8.505, 21.711], [-13.335, 9.438, 20.012], [-13.332, 11.302, 18.48], [-13.335, 11.303, 21.711], [-8.487, 6.639, 20.014], [-8.49, 8.504, 18.479], [-8.485, 8.506, 21.708], [-10.103, 9.436, 20.011], [-10.099, 11.303, 18.482], [-10.099, 11.302, 21.71], [-11.716, 12.234, 20.014], [-11.714, 14.099, 18.489], [-11.719, 14.101, 21.713], [-5.251, 6.637, 20.011], [-5.251, 8.501, 18.478], [-5.254, 8.504, 21.708], [-6.869, 9.437, 20.007], [-6.867, 11.306, 18.478], [-6.868, 11.302, 21.707], [-8.483, 12.237, 20.012], [-8.482, 14.109, 18.49], [-8.482, 14.103, 21.713], [-5.253, 12.238, 20.01], [-5.252, 14.108, 18.48], [-5.252, 14.103, 21.71], [-6.867, 15.04, 20.015], [-6.87, 16.908, 18.484], [-6.868, 16.907, 21.711], [0.006, -0.002, 15.113], [-0.741, 3.016, 15.129], [-2.977, 0.866, 15.124], [-5.222, -1.288, 15.131], [-7.457, -3.45, 15.129], [-1.499, 6.034, 15.127], [-3.73, 3.876, 15.134], [-5.97, 1.72, 15.13], [-8.211, -0.432, 15.131], [-2.24, 9.053, 15.116], [-4.479, 6.893, 15.131], [-6.715, 4.729, 15.124], [-8.96, 2.581, 15.115], [-8.455, 4.306, 13.403], [-9.2, -3.876, 13.406], [-1.74, -0.43, 13.403], [-3.98, 8.616, 13.408], [-6.217, 6.46, 13.409], [-0.249, 4.739, 13.41], [-2.486, 2.586, 13.409], [-4.724, 0.431, 13.409], [-6.963, -1.723, 13.411], [-0.997, 7.754, 13.404], [-3.234, 5.6, 13.41], [-5.471, 3.444, 13.41], [-7.71, 1.291, 13.408], [-0.498, 9.476, 12.361], [-1.242, 1.294, 12.364], [-3.483, -0.861, 12.364], [-5.721, -3.015, 12.366], [-7.957, 6.03, 12.364], [-1.99, 4.309, 12.367], [-4.227, 2.154, 12.366], [-6.466, -0.001, 12.366], [-8.704, -2.152, 12.366], [-2.738, 7.322, 12.365], [-4.974, 5.168, 12.366], [-7.211, 3.013, 12.364], [-9.451, 0.861, 12.365], [0.0, 0.001, 11.088], [-0.746, 3.016, 11.09], [-2.984, 0.862, 11.089], [-5.223, -1.292, 11.09], [-7.46, -3.446, 11.09], [-1.493, 6.03, 11.09], [-3.73, 3.877, 11.09], [-5.968, 1.722, 11.09], [-8.207, -0.431, 11.09], [-2.239, 9.046, 11.088], [-4.477, 6.892, 11.09], [-6.714, 4.738, 11.089], [-8.953, 2.584, 11.088], [-8.456, 4.308, 9.813], [-9.202, -3.877, 9.813], [-1.741, -0.431, 9.813], [-3.979, 8.615, 9.813], [-6.217, 6.461, 9.813], [-0.249, 4.738, 9.813], [-2.487, 2.584, 9.813], [-4.725, 0.431, 9.813], [-6.963, -1.723, 9.813], [-0.995, 7.753, 9.813], [-3.233, 5.6, 9.813], [-5.471, 3.446, 9.813], [-7.709, 1.292, 9.813], [-0.497, 9.476, 8.771], [-1.244, 1.292, 8.771], [-3.482, -0.862, 8.771], [-5.72, -3.015, 8.771], [-7.958, 6.03, 8.771], [-1.99, 4.308, 8.771], [-4.228, 2.154, 8.771], [-6.466, 0.0, 8.771], [-8.704, -2.154, 8.771], [-2.736, 7.323, 8.771], [-4.974, 5.169, 8.771], [-7.212, 3.015, 8.771], [-9.45, 0.862, 8.771], [0.0, 0.0, 7.052], [-0.746, 3.015, 7.052], [-2.984, 0.862, 7.052], [-5.222, -1.292, 7.052], [-7.461, -3.446, 7.052], [-1.492, 6.03, 7.052], [-3.73, 3.877, 7.052], [-5.969, 1.723, 7.052], [-8.207, -0.431, 7.052], [-2.238, 9.046, 7.052], [-4.476, 6.892, 7.052], [-6.715, 4.738, 7.052], [-8.953, 2.584, 7.052]]}}], "notes_on_the_results": {"notes": ["the sheet is polar, so its ionisation energy and affinity are those of the side that faces the contact; on the free sheet's far side the vacuum level differs from that side's by −0.71 eV, in r²SCAN"]}, "run_times": ["starting structure from the learned potential PET-MAD, 2 runs (10 to 127 atoms): 18 to 44 s each on 16 vCPUs (AMD EPYC).", "r²SCAN+rVV10 relaxation in our DFT code (10 atoms): 77 s on 16 vCPUs (AMD EPYC).", "r²SCAN+rVV10 single point in our DFT code (10 atoms): 24 s on 16 vCPUs (AMD EPYC).", "r²SCAN+rVV10 single points on the whole and its two parts in our DFT code (10 atoms): 43 s on 16 vCPUs (Intel Xeon).", "r²SCAN+rVV10 relaxation in our DFT code (127 atoms): 309 s on 60 vCPUs (AMD EPYC).", "r²SCAN+rVV10 single point in our DFT code (127 atoms): 266 s on 60 vCPUs (AMD EPYC).", "r²SCAN+rVV10 single points on the whole and its two parts in our DFT code (127 atoms): 117 s on 60 vCPUs (AMD EPYC)."]}